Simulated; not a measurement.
{"formula": "ZnTiO3", "space_group": "R3c", "property": "surface energy and band edges", "of": {"face": "(1 0 -1 1)", "terminations": ["O, with Ti at 0.44 Å beneath it as cut", "O, with Zn at 0.25 Å beneath it as cut"]}, "method": {"name": "r²SCAN on a slab", "program": "dft"}, "notes": ["The cut breaks 12.3 Ti–O (1.86 to 2.12 Å) and 12.3 Zn–O (2.01 to 2.24 Å) bonds per nm², for the two new faces together.", "The slab's two sides differ, so its energy and stress are their means, and any pair of numbers is in the order of the terminations.", "The slab is bare and stoichiometric. A learned potential (PET-OMat) chose its cut.", "The remaining notes are on the crystal's structure and ground state.", "A real form can lie above another if it is made at high pressure or temperature. DFT can also misrank two forms, as r²SCAN puts rutile above anatase, and hcp Co above bcc.", "In a wide-gap oxide of Ti, V, Nb, Ta, Mo or W, the gap in r²SCAN is typically 0 to 15% below the measured edge of absorption, by our tests."], "caution": "Some of these results are doubtful; see the notes after them.", "structure": {"cell": {"a": 5.084, "c": 13.745}, "sites": [["Zn", "6a", 0, 0, 0], ["Ti", "6a", 0, 0, 0.2206], ["O", "18b", 0.0431, 0.3434, 0.2833]], "relaxed_in": "r²SCAN", "starting_structure": "a calculated one from the Materials Project", "slab": {"atoms": 50, "thickness_A": 21.0, "surface_cell": {"a": 5.08, "b": 5.44, "gamma": 117.8}}}, "values": {"mean_surface_energy_J_per_m2": null, "ionisation_energy_eV": null, "electron_affinity_eV": null}, "ground_state": {"method": "r²SCAN", "program": "dft", "energy_above_hull_meV_per_atom": 35, "magnetic_order": "none"}, "notes_on_the_results": {"notes": ["As cut, the slab has an electric field inside, from a polar cut or from charge that passes between its sides, and it wasn't relaxed. Another termination of this face needn't have one. Such a field tilts a slab's levels, and makes its energy depend on its thickness. So its figures are unreliable, and none is given as a value.", "The remaining notes are on the crystal's structure and ground state.", "Another structure of this formula, one from the Materials Project in space group R-3, lies 26 meV per atom below the crystal."], "on_the_method": {"known_error": "None applies, since it gives no value."}}, "run_times": {"this_property": ["The learned potential PET-OMat, first guess at the structure, which DFT may not use (10 atoms): 9 s on 4 vCPUs (Intel Xeon).", "The learned potential PET-OMat, screening and relaxations of candidate slabs, 5 runs (at most 128 atoms): from 88 s (1 face) to 12 min (13 faces) on 16 vCPUs, summing to 18 min.", "r²SCAN single point, 18 runs: from 25 s (50 atoms, 6 k-points, cell with vacuum) to 23 min (120 atoms, 36 k-points, cell with vacuum) on 16 vCPUs, summing to 59 min.", "r²SCAN single point, 7 runs: from 10 s (10 atoms, 96 k-points) to 80 s (50 atoms, 6 k-points, cell with vacuum) on 4 vCPUs (AMD EPYC), summing to 3.5 min.", "r²SCAN single point (120 atoms, 9 k-points, cell with vacuum): 20 min on 32 vCPUs (Intel Xeon).", "r²SCAN relaxation in a fixed cell, 6 runs (cell with vacuum): from 3.1 min (70 atoms, 9 k-points, 5 steps) to 8.7 min (80 atoms, 8 k-points, 13 steps) on 16 vCPUs, summing to 35 min.", "r²SCAN single point with band energies, 3 runs (12 k-points, cell with vacuum): from 4.3 min (70 atoms, bands at 29 k-points) to 5.1 min (80 atoms, bands at 22 k-points) on 16 vCPUs (AMD EPYC), summing to 14 min.", "r²SCAN single point with band energies (10 atoms, 4×4×4 k-mesh, bands at 1 k-point): 3 s on 4 vCPUs (AMD EPYC).", "HSE06 single point with band energies (10 atoms, 4×4×4 k-mesh, bands at 2 k-points): 11 s on 16 vCPUs (AMD EPYC).", "HSE06 single point, 3 runs (50 atoms, 6 k-points, cell with vacuum): 6.3 to 10 min each on 16 vCPUs (AMD EPYC), summing to 26 min.", "Together these used 52 vCPU-hours.", "These runs were for 6 cuts of its faces together."]}}